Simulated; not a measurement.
{"title": "On amorphous HfF₄, one Hf atom takes 4 C₂H₅ in exchange for the surface's halide", "sort": "ligand exchange", "process": "A model of a step in thermal atomic layer etching. Materials and reagents are varied systematically, so this pair needn't be a known or workable etch.", "surface": "amorphous HfF₄. The reacting atom is one of the top Hf atoms, chosen for its low coordination. It starts with 6 F as neighbours, of which 2 F are terminal.", "notation": "Each energy is that of its equation's right side less the left, so it's negative where energy is released. What isn't in square brackets is a gas.", "series": [{"series": "On fluorides and fluorinated surfaces, a metal atom takes 4 C₂H₅ in exchange for the surface's halide", "what_changes": "the surface", "here": "amorphous HfF₄"}, {"series": "On surfaces of HfF₄, a metal atom takes 4 C₂H₅ in exchange for the surface's halide", "what_changes": "the face or the site", "here": "amorphous HfF₄"}, {"series": "On amorphous HfF₄, one Hf atom takes 4 of an anionic ligand in exchange for the surface's halide", "what_changes": "the ligand", "here": "C₂H₅"}, {"series": "On amorphous HfF₄, one Hf atom takes one C₂H₅ after another", "what_changes": "their number", "here": 4}, {"series": "On fluorides and fluorinated surfaces, a metal atom takes as many C₂H₅ as its valence", "what_changes": "the surface", "here": "amorphous HfF₄"}], "method": {"slab": "The slab is the lowest of 16 melts that were quenched within about 25 ps by the learned potential PET-MAD with D3(BJ). Both its sides were relaxed in r²SCAN+rVV10 before its lowest atoms were held. For this record DFT relaxed all but the 41 held atoms of the slab's 105 (Hf₂₁F₈₄), in a periodic cell of 11.80 by 11.80 Å at 90° (1.39 nm²) that is 30 Å high.", "dft": "Plane-wave PAW DFT in our DFT code, with a cutoff of 570 eV (around which the plane waves fade out), the Γ point alone, Gaussian smearing of 0.02 eV and a dipole correction. Each gas is one molecule in a box, at the same cutoff. Structures were converged on r²SCAN+rVV10's own forces, to 0.03 eV/Å unless a doubt says otherwise, by our optimiser, in which a learned potential only chooses the next point. Each energy is then a single point with a search for lower electronic states, magnetic ones included. The values in HSE06-D3(BJ), rev-vdW-DF2, RPBE and ωB97M-V are such single points on r²SCAN+rVV10's structures, and not those methods' own minima or saddles. RPBE has no dispersion term, so can put a state that dispersion binds, as it does a large adsorbed molecule, far too high.", "search": "Each changed surface was searched with the potential PET-MAD-S 1.6, learned from r²SCAN without spin, with D3(BJ) added, in 480 to 528 relaxations from random starts, short hot dynamics, ligands placed anew and hops of anions. Only forms in which every ligand is whole and bonded to the reacting atom, and no other metal atom has moved by over 1.6 Å, were counted. Those counts include a deeper search, from new starts and with more moves of anions, for the surface with 3 C₂H₅ on its Hf atom and 3 F fewer, the surface with 4 C₂H₅ on its Hf atom and 4 F fewer and the surface without its Hf atom and 4 F. More starts were then made from these states' forms and their relatives' (with other ligands, or more or fewer, on this slab or a like one), and most were first relaxed and ranked with a second learned potential. Such a start led DFT to the given form of [the surface with 4 C₂H₅ on its Hf atom and 4 F fewer]. This record's counts and times leave out that ranking, and the starts that weren't kept. Molecules' shapes and spins were searched with the learned potential OrbMol-v2. DFT relaxed the lowest one or few of each, and its own lowest is given. A lower form may exist."}, "known_errors": ["This sort missed our check against the temperatures at which chlorosilanes and TiCl₄ begin to etch fluoride powders, which tests only an order. Over 17 cases, the energy of an atom's whole removal from one flat face in r²SCAN+rVV10 put 28 of 38 like pairs (74%) in the measured order, where the mark was 75% and chance gives 50%. Those cases rest on seven slabs, and no other ligand or sort of surface was tested.", "A search with twice the effort and another seed led DFT to a form of one of the changed surfaces over 0.1 eV lower in 11 of 46 repeated cases (by up to 1.33 eV). Those repeats were made without any deeper search. On halides, slabs with 1.5 to 2.1 times the atoms changed 12 cases' energies by 0.076 eV on average (2.1% of their mean size), and by at most 0.22. VASP, on the same structures and where it found the same total moments, changed 26 cases' energies by 0.035 eV on average (1.3% of their mean size), and by at most 0.18. A finer k-mesh changed 24 cases' energies by 0.007 eV on average (0.2% of their mean size), and by at most 0.08.", "With two or more ligands on the atom, one search alone can miss a far lower form. ", "Molecules and crystals passed our check of the changes between like cases, against measured or tabulated enthalpies, which include the vibrations that these energies lack. r²SCAN+rVV10's mean errors, with their shares of the enthalpies' mean size, were 0.17 eV (5%) for 19 sublimations of halides, 0.10 eV (9%) for 13 gaseous dimers and adducts, 0.31 eV (33%) for 9 gas reactions that each exchange two to four F for Cl (half of it from InF₃ alone) and 0.33 eV (35%) for 4 reactions that form gaseous acetylacetonates. In the first two groups its values mostly lie above the enthalpies. On r²SCAN+rVV10's structures the four shares were 4, 8, 50 and 52% in HSE06-D3(BJ); 11, 10, 39 and 46% in rev-vdW-DF2; 43, 42, 41 and 53% in RPBE; 4, 5, 35 and 24% in ωB97M-V.", "Energies are electronic ones, extrapolated to no smearing, with no zero-point, thermal or entropy terms and no spin–orbit coupling. They hold for this slab and coverage, and the slab's size wasn't varied for this case.", "These are differences between minima. No barrier was calculated, nor any decomposition of the ligands, and each gas is the one written molecule, though some would condense or form larger ones."], "doubts": ["An amorphous surface has many unlike sites, and this is one site of one small model."], "values": [{"quantity": "energy to take up the last ligand from its acid", "definition": "[the surface with 3 C₂H₅ on its Hf atom and 3 F fewer] + C₂H₆ → [the surface with 4 C₂H₅ on its Hf atom and 4 F fewer] + HF", "eV": {"r²SCAN+rVV10": 3.1, "HSE06-D3(BJ)": 2.9, "rev-vdW-DF2": 2.98, "ωB97M-V": 3.08}}, {"quantity": "energy for the atom to leave with its ligands", "definition": "[the surface with 4 C₂H₅ on its Hf atom and 4 F fewer] → [the surface without its Hf atom and 4 F] + Hf(C₂H₅)₄", "eV": {"r²SCAN+rVV10": 2.37, "HSE06-D3(BJ)": 2.16, "rev-vdW-DF2": 1.61, "ωB97M-V": 2.46}}, {"quantity": "energy for the atom to leave as its plain halide", "definition": "[the starting surface] → [the surface without its Hf atom and 4 F] + HfF₄", "eV": {"r²SCAN+rVV10": 3.0, "HSE06-D3(BJ)": 2.72, "rev-vdW-DF2": 2.23, "ωB97M-V": 3.05}}, {"quantity": "energy of the whole removal from this site", "definition": "[the starting surface] + 4 C₂H₆ → [the surface without its Hf atom and 4 F] + Hf(C₂H₅)₄ + 4 HF", "eV": {"r²SCAN+rVV10": 13.15, "HSE06-D3(BJ)": 12.41, "rev-vdW-DF2": 12.12, "RPBE": 10.85, "ωB97M-V": 13.0}, "agreement": "The 4 methods with dispersion agree on the sign, and span 1.03 eV, or 8% of r²SCAN+rVV10's value. RPBE, without dispersion, has the same sign as r²SCAN+rVV10."}, {"quantity": "energy to take up the last ligand from another reagent", "definition": "[the surface with 3 C₂H₅ on its Hf atom and 3 F fewer] + Zn(C₂H₅)₂ → [the surface with 4 C₂H₅ on its Hf atom and 4 F fewer] + ZnF(C₂H₅)", "eV": {"r²SCAN+rVV10": 1.78, "HSE06-D3(BJ)": 1.68, "rev-vdW-DF2": 1.71, "ωB97M-V": 1.81}}, {"quantity": "energy of the whole removal from this site by that reagent", "definition": "[the starting surface] + 4 Zn(C₂H₅)₂ → [the surface without its Hf atom and 4 F] + Hf(C₂H₅)₄ + 4 ZnF(C₂H₅)", "eV": {"r²SCAN+rVV10": 7.87, "HSE06-D3(BJ)": 7.54, "rev-vdW-DF2": 7.05, "RPBE": 5.72, "ωB97M-V": 7.95}, "agreement": "The 4 methods with dispersion agree on the sign, and span 0.90 eV, or 11% of r²SCAN+rVV10's value. RPBE, without dispersion, has the same sign as r²SCAN+rVV10."}], "notes": ["In the search for the surface with 3 C₂H₅ on its Hf atom and 3 F fewer, the learned potential met a form 1.30 eV below its own lowest, in which a ligand broke up or bonded to another atom than a metal's, and which DFT didn't calculate. That potential is unreliable where electrons pass to such a metal: it put a hydride on ZrF₄ 2.2 eV lower with its H moved to an F, which in r²SCAN+rVV10 is 2.7 eV higher.", "With 3 C₂H₅, a form with a ligand on a neighbouring atom may lie lower.", "In the search for the surface with 4 C₂H₅ on its Hf atom and 4 F fewer, the learned potential met a form 0.59 eV below the given one, in which a ligand broke up or bonded to another atom than a metal's, and which DFT didn't calculate. That potential is unreliable where electrons pass to such a metal: it put a hydride on ZrF₄ 2.2 eV lower with its H moved to an F, which in r²SCAN+rVV10 is 2.7 eV higher.", "With 4 C₂H₅, a form with a ligand on a neighbouring atom may lie lower."], "states": {"about": "All of these are r²SCAN+rVV10's, unless a key names another method. An atom's number is its place in the cell, and a bonded neighbour is any atom within about 1.3 times the sum of the covalent radii. A slab's gap and edges are those of the whole thin slab at its k-points, surface states and underside included, so they aren't the material's own. Where a molecule has no bound empty level, its LUMO is a state of its box. The dipole is the whole cell's, and is positive where its positive end is on top. Numbers differ from state to state. Positions are those of the reacting atom, its ligands and their bonded neighbours, or of the atoms around a vacancy, with the vacuum along +z.", "each": [{"state": "the starting surface", "formula": "Hf₂₁F₈₄", "bonded_neighbours_Å": {"Hf101": "F58 1.88, F29 1.88, F81 2.06, F43 2.08, F40 2.08, F64 2.14"}, "bonds_that_tie_it_to_the_surface_Å": {"Hf101": [2.06, 2.08, 2.08, 2.14]}, "bader_charges_e": {"Hf101": 2.89}, "gap_eV": {"r²SCAN+rVV10": 6.51, "HSE06-D3(BJ)": 8.09}, "band_edges_from_the_vacuum_eV": {"r²SCAN+rVV10": {"highest_filled": -10.42, "lowest_empty": -3.9}, "HSE06-D3(BJ)": {"highest_filled": -11.54}}, "dipole_e_Å": 0.31, "positions_Å": "F29 11.54 6.23 16.30; F40 10.16 8.56 15.70; F43 10.86 7.35 13.63; F58 8.60 5.91 16.45; F64 8.46 6.97 13.86; F81 10.44 4.86 14.20; Hf101 9.96 6.53 15.32"}, {"state": "the surface with 3 C₂H₅ on its Hf atom and 3 F fewer", "formula": "Hf₂₁C₆H₁₅F₈₁", "other_starts_relaxed_by_dft_lie_higher_by_eV": [0.51, 0.53, 0.65], "bonded_neighbours_Å": {"Hf98": "F56 2.11, F41 2.22, F62 2.22, C110 2.19, C117 2.20, C103 2.31, C104 2.69, H109 2.27, H106 2.32"}, "bonds_that_tie_it_to_the_surface_Å": {"Hf98": [2.11, 2.22, 2.22]}, "ligands'_bonds_to_metal_atoms_Å": ["C₂H₅: C103–Hf87 2.45, C103–Hf98 2.31, C104–Hf98 2.69", "C₂H₅: C110–Hf98 2.19", "C₂H₅: C117–Hf98 2.20"], "rise_from_its_starting_place_Å": 0.14, "bader_charges_e": {"Hf98": 2.5, "C103": -0.59, "C110": -0.49, "C117": -0.48, "sum over the ligands": -1.49}, "gap_eV": {"r²SCAN+rVV10": 3.26, "HSE06-D3(BJ)": 4.36}, "dipole_e_Å": 0.95}, {"state": "the surface with 4 C₂H₅ on its Hf atom and 4 F fewer", "formula": "Hf₂₁C₈H₂₀F₈₀", "other_starts_relaxed_by_dft_lie_higher_by_eV": [0.84, 1.51, 1.52, 1.56], "bonded_neighbours_Å": {"Hf97": "H126 2.19, H125 2.20, H113 2.26, H111 2.29, C116 2.21, C102 2.22, C123 2.35, C109 2.41, C110 2.68, F41 2.24, F61 2.26"}, "bonds_that_tie_it_to_the_surface_Å": {"Hf97": [2.24, 2.26]}, "ligands'_bonds_to_metal_atoms_Å": ["C₂H₅: C102–Hf97 2.22", "C₂H₅: C109–Hf85 2.33, C109–Hf97 2.41, C110–Hf97 2.68", "C₂H₅: C116–Hf97 2.21", "C₂H₅: C123–Hf86 2.38, C123–Hf97 2.35, H126–Hf97 2.19"], "rise_from_its_starting_place_Å": 0.41, "bader_charges_e": {"Hf97": 2.41, "C102": -0.49, "C109": -0.53, "C116": -0.47, "C123": -0.57, "sum over the ligands": -1.94}, "gap_eV": {"r²SCAN+rVV10": 3.52, "HSE06-D3(BJ)": 4.58}, "band_edges_from_the_vacuum_eV": {"r²SCAN+rVV10": {"highest_filled": -6.43, "lowest_empty": -2.91}, "HSE06-D3(BJ)": {"highest_filled": -7.05, "lowest_empty": -2.47}}, "dipole_e_Å": 1.02, "positions_Å": "F41 10.85 7.86 14.07; F61 8.45 7.02 13.87; Hf85 11.34 3.98 12.50; Hf86 11.39 9.91 14.88; Hf97 9.74 6.85 15.73; C102 11.39 6.40 17.13; C103 11.92 5.00 17.48; H104 12.23 7.01 16.75; H105 11.10 6.89 18.07; H106 11.15 4.39 17.96; H107 12.26 4.45 16.60; H108 12.77 5.05 18.16; C109 10.49 4.96 14.43; C110 9.57 4.20 15.35; H111 10.01 5.69 13.77; H112 11.42 5.30 14.88; H113 9.29 4.71 16.30; H114 8.62 3.97 14.87; H115 10.03 3.28 15.70; C116 7.90 6.53 16.90; C117 8.18 6.28 18.40; H118 7.22 7.38 16.81; H119 7.32 5.68 16.50; H120 8.66 7.13 18.87; H121 7.26 6.08 18.95; H122 8.83 5.41 18.56; C123 9.69 9.12 16.34; C124 9.32 10.46 17.01; H125 9.89 8.46 17.21; H126 8.73 8.79 15.89; H127 9.05 11.22 16.28; H128 10.16 10.84 17.60; H129 8.46 10.33 17.67"}, {"state": "C₂H₆", "formula": "C₂H₆", "bonded_neighbours_Å": {"H1": "C2 1.09"}, "bader_charges_e": {"H1": -0.02, "C2": 0.06}}, {"state": "HF", "formula": "HF", "bonded_neighbours_Å": {"H1": "F2 0.92"}, "bader_charges_e": {"H1": 0.72, "F2": -0.72}}, {"state": "the surface without its Hf atom and 4 F", "formula": "Hf₂₀F₈₀", "other_starts_relaxed_by_dft_lie_higher_by_eV": [0.06, 0.06, 0.12, 0.28], "bonded_neighbours_Å": {"F39": "Hf86 2.06, Hf93 2.19", "F60": "Hf91 1.89", "Hf86": "F40 1.87, F39 2.06, F75 2.07, F38 2.09, F29 2.10, F41 2.11, F4 2.19", "Hf85": "F17 2.03, F23 2.03, F69 2.04, F49 2.05, F10 2.07, F77 2.08, F63 2.14", "Hf91": "F60 1.89, F30 1.95, F72 2.06, F28 2.10, F66 2.12, F59 2.15, F26 2.18", "F54": "Hf88 1.89", "F77": "Hf85 2.08, Hf99 2.17", "Hf88": "F34 1.89, F54 1.89, F79 2.11, F19 2.13, F64 2.19, F72 2.19, F8 2.30"}, "gap_eV": {"r²SCAN+rVV10": 6.17, "HSE06-D3(BJ)": 7.77}, "dipole_e_Å": 0.2, "positions_Å": "F39 10.83 -3.71 14.05; F54 17.35 -6.09 15.37; F60 8.37 -4.95 13.74; F77 12.93 -8.37 13.70; Hf85 11.38 -7.84 12.42; Hf86 11.46 -1.85 14.67; Hf88 15.67 -5.58 14.66; Hf91 7.07 -4.49 12.45"}, {"state": "Hf(C₂H₅)₄", "formula": "HfC₈H₂₀", "bonded_neighbours_Å": {"Hf1": "C2 2.20, C16 2.20, C9 2.20, C23 2.20"}, "bader_charges_e": {"Hf1": 2.21, "C2": -0.47, "C9": -0.46, "C16": -0.47, "C23": -0.46}, "homo_lumo_gap_eV": {"r²SCAN+rVV10": 4.54, "HSE06-D3(BJ)": 5.45}, "positions_Å": "Hf1 8.77 9.56 8.52; C2 7.41 8.46 7.19; C3 7.08 7.02 7.62; H4 6.49 9.05 7.12; H5 7.85 8.46 6.18; H6 6.63 6.99 8.62; H7 6.38 6.53 6.95; H8 7.97 6.39 7.67; C9 9.99 8.08 9.60; C10 10.92 7.49 8.52; H11 9.34 7.30 10.01; H12 10.58 8.47 10.44; H13 11.67 8.21 8.19; H14 10.37 7.18 7.63; H15 11.46 6.60 8.87; C16 7.58 10.82 9.86; C17 7.37 12.27 9.39; H18 8.05 10.80 10.85; H19 6.60 10.33 9.99; H20 6.89 12.31 8.40; H21 8.32 12.80 9.30; H22 6.74 12.85 10.07; C23 10.14 10.88 7.40; C24 11.13 11.39 8.46; H25 9.58 11.72 6.98; H26 10.67 10.40 6.57; H27 10.62 11.81 9.34; H28 11.79 12.18 8.09; H29 11.78 10.59 8.83"}, {"state": "HfF₄", "formula": "HfF₄", "bonded_neighbours_Å": {"Hf1": "F5 1.89, F2 1.89, F4 1.89, F3 1.89"}, "bader_charges_e": {"Hf1": 2.78, "F5": -0.69}}, {"state": "Zn(C₂H₅)₂", "formula": "ZnC₄H₁₀", "bonded_neighbours_Å": {"Zn1": "C2 1.93, C9 1.93"}, "bader_charges_e": {"Zn1": 0.78, "C9": -0.31}}, {"state": "ZnF(C₂H₅)", "formula": "ZnC₂H₅F", "bonded_neighbours_Å": {"Zn1": "F2 1.74, C3 1.90"}, "bader_charges_e": {"Zn1": 0.99, "F2": -0.72, "C3": -0.27}}]}, "run_times": ["r²SCAN+rVV10 relaxation in our DFT code, with the learned potential PET-MAD choosing the steps, 21 runs (100 to 129 atoms): 50 to 831 s each on 16 vCPUs (AMD EPYC, AMD EPYC 9755, Intel Xeon).", "r²SCAN+rVV10 single point in our DFT code, with a search for lower electronic states, 21 runs (100 to 129 atoms): 89 to 973 s each on 16 vCPUs (AMD EPYC, AMD EPYC 9755, Intel Xeon).", "search for low forms with the learned potential PET-MAD and D3(BJ), 11 runs (100 to 129 atoms): 1,200 to 4,361 s each on 16 vCPUs (AMD EPYC, Intel Xeon).", "search for low forms with the learned potential PET-MAD and D3(BJ) (105 atoms): 1,984 s on 32 vCPUs (AMD EPYC).", "rev-vdW-DF2 single point in our DFT code, with a search for lower electronic states, 5 runs (100 to 129 atoms): 50 to 147 s each on 16 vCPUs (AMD EPYC, AMD EPYC 9755).", "RPBE single point in our DFT code, with a search for lower electronic states, 5 runs (100 to 129 atoms): 32 to 146 s each on 16 vCPUs (AMD EPYC, AMD EPYC 9755, Intel Xeon).", "HSE06-D3(BJ) single point in our DFT code, with a search for lower electronic states (105 atoms): 20 s on one H200.", "ωB97M-V single point in our DFT code, with a search for lower electronic states (105 atoms): 47 s on one H200.", "HSE06-D3(BJ) single point in our DFT code, with a search for lower electronic states, 2 runs (123 to 129 atoms): 21 to 23 s each on one H100.", "ωB97M-V single point in our DFT code, with a search for lower electronic states, 2 runs (123 to 129 atoms): 60 to 62 s each on one H100.", "search for a molecule's low forms with the learned potential OrbMol-v2, 6 runs (2 to 29 atoms): 11 to 86 s each on 8 vCPUs (AMD EPYC, Intel Xeon).", "r²SCAN+rVV10 relaxation of a molecule in our DFT code, with the learned potential OrbMol-v2 choosing the steps, 6 runs (2 to 29 atoms): 12 to 72 s each on 16 vCPUs (AMD EPYC).", "r²SCAN+rVV10 single point of a molecule in our DFT code, with a search for lower electronic states, 5 runs (2 to 15 atoms): 32 to 57 s each on 8 vCPUs (AMD EPYC).", "rev-vdW-DF2 single point of a molecule in our DFT code, with a search for lower electronic states, 5 runs (2 to 15 atoms): 18 to 36 s each on 8 vCPUs (AMD EPYC).", "RPBE single point of a molecule in our DFT code, with a search for lower electronic states, 5 runs (2 to 15 atoms): 9 to 18 s each on 8 vCPUs (AMD EPYC).", "HSE06-D3(BJ) single point of a molecule in our DFT code, with a search for lower electronic states, 2 runs (2 to 8 atoms): 19 to 24 s each on 8 vCPUs (AMD EPYC).", "ωB97M-V single point of a molecule in our DFT code, with a search for lower electronic states, 2 runs (2 to 8 atoms): 65 to 66 s each on 8 vCPUs (AMD EPYC).", "HSE06-D3(BJ) single point in our DFT code, with a search for lower electronic states, 2 runs (100 atoms): 699 to 877 s each on 16 vCPUs (Intel Xeon).", "ωB97M-V single point in our DFT code, with a search for lower electronic states, 2 runs (100 atoms): 3,264 to 3,282 s each on 16 vCPUs (Intel Xeon).", "r²SCAN+rVV10 single point of a molecule in our DFT code, with a search for lower electronic states (29 atoms): 72 s on 16 vCPUs (AMD EPYC).", "rev-vdW-DF2 single point of a molecule in our DFT code, with a search for lower electronic states (29 atoms): 36 s on 16 vCPUs (AMD EPYC).", "RPBE single point of a molecule in our DFT code, with a search for lower electronic states (29 atoms): 25 s on 16 vCPUs (AMD EPYC).", "HSE06-D3(BJ) single point of a molecule in our DFT code, with a search for lower electronic states, 4 runs (5 to 29 atoms): 9 to 13 s each on one H200.", "ωB97M-V single point of a molecule in our DFT code, with a search for lower electronic states, 3 runs (9 to 29 atoms): 15 to 26 s each on one H200.", "ωB97M-V single point of a molecule in our DFT code, with a search for lower electronic states (5 atoms): 17 s on one H100."]}